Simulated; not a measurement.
{"formula": "Zr6NiZn2", "space_group": "P-62m", "property": "plasma frequency and Fermi velocity", "method": {"name": "r²SCAN", "program": "The DFT code and BoltzTraP2 26.3.1", "known_error": "In our tests on 28 metals, its plasma frequencies missed the measured ones by 13% in the median and were mostly too high, most of all in the magnets Fe and FeSn, at 1.7 and 2.6 times the measured."}, "notes": ["BoltzTraP2 interpolated the bands from 132 irreducible k-points. The sums over the Fermi surface are at 300 K, without spin–orbit coupling. The plasma frequency is Drude's, unscreened. All electrons are taken to have one mean free path λ, which isn't calculated. Correlations that make electrons heavier are left out.", "These are the figures of the magnetic order that is given, and can change much with that order."], "caution": "The crystal's structure or ground state is in some doubt; see the notes after the results.", "structure": {"cell": {"a": 7.877, "c": 3.317}, "sites": [["Zr", "3f", 0.403, 0, 0], ["Zr", "3g", 0.7462, 0, 0.5], ["Ni", "1a", 0, 0, 0], ["Zn", "2d", "1/3", "2/3", 0.5]], "relaxed_in": "r²SCAN", "starting_structure": "a calculated one from the Alexandria database"}, "values": {"plasma_frequency_eV": 3.2, "rms_fermi_velocity_1e5_m_per_s": 2.98, "resistivity_times_mean_free_path_1e-16_ohm_m2": 15.8, "lowest_plasma_frequency_eV": 2.11, "highest_plasma_frequency_eV": 4.67, "resistivity_times_mean_free_path_along_best_axis_1e-16_ohm_m2": 8.42, "resistivity_times_mean_free_path_along_worst_axis_1e-16_ohm_m2": 28.2, "spin_polarisation_of_current_percent": 35}, "ground_state": {"method": "r²SCAN", "program": "dft", "energy_above_hull_meV_per_atom": 21, "magnetic_order": "ferromagnetic", "kind_of_order_is_decided_in_this_method": false}, "notes_on_the_results": {"notes": ["The plasma frequency is 2.11 eV in the ab plane and 4.67 along c, with a root mean square of 3.20.", "The resistivity times λ is 28.2 × 10⁻¹⁶ Ω m² in the ab plane and 8.42 along c, with a harmonic mean of 15.8.", "The mean plasma frequency is 2.63 eV for the majority spin and 1.82 eV for the minority spin, which add in squares. In these sums the two spins have 0.50 and 0.37 states per eV and atom, with root-mean-square velocities of 3.24 and 2.60 × 10⁵ m/s. With one relaxation time, the current's spin polarisation is 35%, in favour of the majority spin.", "The remaining notes are on the crystal's structure and ground state.", "The magnetic order is undecided, since the lowest states are too close to rank with confidence. DFT often gives a metal weak moments that the real one lacks, so this one's may not be real."]}, "run_times": {"this_property": ["r²SCAN single point with band energies, 3 runs (9 atoms, 735 k-points, spin-polarised): from 23 s (bands at 56 k-points) to 43 s (bands at 320 k-points) on 16 vCPUs (AMD EPYC), summing to 94 s.", "BoltzTraP2, band interpolation and Boltzmann transport, 2 runs (9 atoms): 6 s (18 bands, 56 irreducible k-points) and 6 s (19 bands, 132 irreducible k-points) on 4 vCPUs (AMD EPYC).", "Together these used 26 vCPU-minutes."]}}